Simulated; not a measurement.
{"formula": "RuOI2", "space_group": "Immm", "property": "Mössbauer parameters", "of": {"nucleus": "99Ru"}, "method": {"name": "r²SCAN+rVV10", "program": "dft", "known_error": "In our tests its isomer shifts missed 11 measured ones by 0.06 mm/s on average, of a range of 1.9."}, "notes": ["The parameters are for atoms at rest. Velocities are for the γ ray of 89.4 keV. The coupling is eQVzz, for the excited level's tabulated quadrupole moment Q of +231 mb (Stone, IAEA, INDC(NDS)-0833, 2021).", "The hyperfine field rests on the calculated magnetic order, leaves out its orbital and dipolar parts, which can be as large, and isn't given as a value. In our tests on two oxides, with parallel spins, it was 0.9 and 2.9 times the measured one.", "The isomer shift is against Ru metal, from the density at the nucleus by a straight line that is fitted to the measured shifts of 11 sites. Four of those are complex ions, which we calculated in salts of our own choice. We haven't compared this nucleus's calculated couplings with measured ones.", "Spin–orbit coupling is left out, which can move the gradients at and beside I. In our tests it moved some heavy elements' by next to nothing, and Bi's in Bi₂Se₃ by over half.", "The gradients are those of the magnetic state, whose order, uneven filling of the orbitals or slight distortion can give a site a gradient or an asymmetry that the structure's symmetry forbids.", "The gradient at Ru depends on how its open d shell is filled, which spin–orbit coupling, left out here, can change. In our tests on four salts of Fe with nearly degenerate d orbitals, the splittings were mostly 1.6 to 3 times too large.", "The remaining notes are on the crystal's structure and ground state.", "Without a U, r²SCAN+rVV10 can turn an insulating oxide or halide with moments into a metal.", "The magnetic orders were compared without spin–orbit coupling, which is strong on Ru, and can change which is lowest.", "r²SCAN+rVV10 can give a metal moments that are too large, or that the real one lacks, and can choose the wrong order."], "structure": {"cell": {"a": 3.736, "b": 4.002, "c": 13.077}, "sites": [["Ru", "2a", 0, 0, 0], ["O", "2b", 0, 0.5, 0.5], ["I", "4j", 0.5, 0, 0.3587]], "relaxed_in": "r²SCAN+rVV10", "starting_structure": "a calculated one, made by putting other elements into a structure from the Materials Project or the Crystallography Open Database and relaxing it with the learned potential PET-OMat"}, "values": {"sites": {"Ru": {"isomer_shift_mm_per_s": -0.35, "quadrupole_coupling_mm_per_s": -0.36, "Vzz_1e21_V_per_m2": -4.69, "asymmetry": 0.47, "Vzz_axis": "along a (towards a neighbouring O)", "contact_hyperfine_field_T": null}}}, "ground_state": {"method": "r²SCAN+rVV10", "program": "dft", "energy_above_hull_meV_per_atom": 52, "magnetic_order": "antiferromagnetic"}, "notes_on_the_results": {"notes": ["At Ru the calculation gives a contact hyperfine field of size 18.6 T.", "By Löwdin's projections, Ru's d orbitals hold 6.73 electrons, and dxy + dx²−y² − (dxz + dyz)/2 − dz² is +0.79, with z along the axis of Vzz. These counts move charge from anions to cations, so they compare only between sites with like neighbours, and to about 0.03 electron. A positive imbalance makes Vzz more positive, but uneven p orbitals, which aren't counted, often outweigh it.", "The remaining notes are on the crystal's structure and ground state.", "The crystal's relaxation began in space group C2/m with 4 atoms in the primitive cell, and ended within 0.03 Å of the higher symmetry of space group Immm.", "Spin–orbit coupling takes the ground state's density of states at the Fermi level from 0.11 to 0.07 per eV per atom."]}, "run_times": {"this_property": ["r²SCAN+rVV10 single point with electric field gradients, 2 runs (8 atoms, spin-polarised): 3.6 min (2,112 k-points) and 5.3 min (1,056 k-points) on 16 vCPUs.", "r²SCAN+rVV10 single point (8 atoms, 480 k-points, spin-polarised): 2.0 min on 16 vCPUs (Intel Xeon).", "Together these used 2.9 vCPU-hours."]}}